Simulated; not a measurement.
{"title": "On ScF₃(100) at its fivefold site, one Sc atom takes 3 C₂H₅ in exchange for the surface's halide", "sort": "ligand exchange", "process": "A model of a step in thermal atomic layer etching. Materials and reagents are varied systematically, so this pair needn't be a known or workable etch.", "surface": "ScF₃(100) at its fivefold site. The reacting atom is one of the top Sc atoms, chosen for its low coordination. It starts with 5 F as neighbours, of which no F is terminal.", "notation": "Each energy is that of its equation's right side less the left, so it's negative where energy is released. What isn't in square brackets is a gas.", "series": [{"series": "On fluorides and fluorinated surfaces, a metal atom takes 3 C₂H₅ in exchange for the surface's halide", "what_changes": "the surface", "here": "ScF₃(100) at its fivefold site"}, {"series": "On ScF₃(100) at its fivefold site, one Sc atom takes 3 of an anionic ligand in exchange for the surface's halide", "what_changes": "the ligand", "here": "C₂H₅"}, {"series": "On ScF₃(100) at its fivefold site, one Sc atom takes one C₂H₅ after another", "what_changes": "their number", "here": 3}, {"series": "On fluorides and fluorinated surfaces, a metal atom takes as many C₂H₅ as its valence", "what_changes": "the surface", "here": "ScF₃(100) at its fivefold site"}], "method": {"slab": "The slab was cut from the crystal, at r²SCAN+rVV10's lattice, as a stoichiometric and nonpolar one whose ending the learned potential PET-MAD chose. Both its sides were relaxed in r²SCAN+rVV10 before its lowest atoms were held. For this record DFT relaxed all but the 35 held atoms of the slab's 120 (Sc₃₀F₉₀), in a periodic cell of 12.72 by 12.72 Å at 90° (1.62 nm²) that is 32.5 Å high.", "dft": "Plane-wave PAW DFT in our DFT code, with a cutoff of 570 eV (around which the plane waves fade out), the Γ point alone, Gaussian smearing of 0.02 eV and a dipole correction. Each gas is one molecule in a box, at the same cutoff. Structures were converged on r²SCAN+rVV10's own forces, to 0.03 eV/Å unless a doubt says otherwise, by our optimiser, in which a learned potential only chooses the next point. Each energy is then a single point with a search for lower electronic states, magnetic ones included. The values in HSE06-D3(BJ), rev-vdW-DF2, RPBE and ωB97M-V are such single points on r²SCAN+rVV10's structures, and not those methods' own minima or saddles. RPBE has no dispersion term, so can put a state that dispersion binds, as it does a large adsorbed molecule, far too high.", "search": "Each changed surface was searched with the potential PET-MAD-S 1.6, learned from r²SCAN without spin, with D3(BJ) added, in 480 to 624 relaxations from random starts, short hot dynamics, ligands placed anew and hops of anions. Only forms in which every ligand is whole and bonded to the reacting atom, and no other metal atom has moved by over 1.6 Å, were counted. Those counts include a deeper search, from new starts and with more moves of anions, for the surface with 2 C₂H₅ on its Sc atom and 2 F fewer, the surface with 3 C₂H₅ on its Sc atom and 3 F fewer and the surface without its Sc atom and 3 F. The vacancy was also searched without the limit on moves. More starts were then made from these states' forms and their relatives' (with other ligands, or more or fewer, on this slab or a like one), and most were first relaxed and ranked with a second learned potential. Such a start led DFT to the given form of [the surface without its Sc atom and 3 F] and [the surface without its Sc atom and 3 F, with its other metal atoms free to change sites]. This record's counts and times leave out that ranking, and the starts that weren't kept. Molecules' shapes and spins were searched with the learned potential OrbMol-v2. DFT relaxed the lowest one or few of each, and its own lowest is given. A lower form may exist.", "crystal": "The bulk crystal is ScF₃ in the space group Pm-3m, relaxed in r²SCAN+rVV10, with a 5×5×5 mesh of k-points."}, "known_errors": ["This sort missed our check against the temperatures at which chlorosilanes and TiCl₄ begin to etch fluoride powders, which tests only an order. Over 17 cases, the energy of an atom's whole removal from one flat face in r²SCAN+rVV10 put 28 of 38 like pairs (74%) in the measured order, where the mark was 75% and chance gives 50%. Those cases rest on seven slabs, and no other ligand or sort of surface was tested.", "A search with twice the effort and another seed led DFT to a form of one of the changed surfaces over 0.1 eV lower in 11 of 46 repeated cases (by up to 1.33 eV). Those repeats were made without any deeper search. On halides, slabs with 1.5 to 2.1 times the atoms changed 12 cases' energies by 0.076 eV on average (2.1% of their mean size), and by at most 0.22. VASP, on the same structures and where it found the same total moments, changed 26 cases' energies by 0.035 eV on average (1.3% of their mean size), and by at most 0.18. A finer k-mesh changed 24 cases' energies by 0.007 eV on average (0.2% of their mean size), and by at most 0.08.", "With two or more ligands on the atom, one search alone can miss a far lower form. ", "Molecules and crystals passed our check of the changes between like cases, against measured or tabulated enthalpies, which include the vibrations that these energies lack. r²SCAN+rVV10's mean errors, with their shares of the enthalpies' mean size, were 0.17 eV (5%) for 19 sublimations of halides, 0.10 eV (9%) for 13 gaseous dimers and adducts, 0.31 eV (33%) for 9 gas reactions that each exchange two to four F for Cl (half of it from InF₃ alone) and 0.33 eV (35%) for 4 reactions that form gaseous acetylacetonates. In the first two groups its values mostly lie above the enthalpies. On r²SCAN+rVV10's structures the four shares were 4, 8, 50 and 52% in HSE06-D3(BJ); 11, 10, 39 and 46% in rev-vdW-DF2; 43, 42, 41 and 53% in RPBE; 4, 5, 35 and 24% in ωB97M-V.", "Energies are electronic ones, extrapolated to no smearing, with no zero-point, thermal or entropy terms and no spin–orbit coupling. They hold for this slab and coverage, and the slab's size wasn't varied for this case.", "These are differences between minima. No barrier was calculated, nor any decomposition of the ligands, and each gas is the one written molecule, though some would condense or form larger ones."], "doubts": ["Some of these results are doubtful; see the notes after them."], "values": [{"quantity": "energy to take up the last ligand from its acid", "definition": "[the surface with 2 C₂H₅ on its Sc atom and 2 F fewer] + C₂H₆ → [the surface with 3 C₂H₅ on its Sc atom and 3 F fewer] + HF", "eV": {"r²SCAN+rVV10": 3.17, "HSE06-D3(BJ)": 3.18, "rev-vdW-DF2": 3.18, "RPBE": 3.77, "ωB97M-V": 3.2}, "agreement": "The 4 methods with dispersion agree on the sign, and span 0.03 eV, or 1% of r²SCAN+rVV10's value. RPBE, without dispersion, has the same sign as r²SCAN+rVV10."}, {"quantity": "energy for the atom to leave with its ligands", "definition": "[the surface with 3 C₂H₅ on its Sc atom and 3 F fewer] → [the surface without its Sc atom and 3 F] + Sc(C₂H₅)₃", "eV": {"r²SCAN+rVV10": 4.49, "HSE06-D3(BJ)": 4.63, "rev-vdW-DF2": 4.03, "RPBE": 2.35, "ωB97M-V": 4.44}, "agreement": "The 4 methods with dispersion agree on the sign, and span 0.60 eV, or 13% of r²SCAN+rVV10's value. RPBE, without dispersion, has the same sign as r²SCAN+rVV10."}, {"quantity": "energy for the atom to leave as its plain halide", "definition": "[the starting surface] → [the surface without its Sc atom and 3 F] + ScF₃", "eV": {"r²SCAN+rVV10": 5.04, "HSE06-D3(BJ)": 5.53, "rev-vdW-DF2": 4.78, "RPBE": 4.57, "ωB97M-V": 5.09}, "agreement": "The 4 methods with dispersion agree on the sign, and span 0.75 eV, or 15% of r²SCAN+rVV10's value. RPBE, without dispersion, has the same sign as r²SCAN+rVV10."}, {"quantity": "energy of the whole removal from this site", "definition": "[the starting surface] + 3 C₂H₆ → [the surface without its Sc atom and 3 F] + Sc(C₂H₅)₃ + 3 HF", "eV": {"r²SCAN+rVV10": 13.03, "HSE06-D3(BJ)": 13.29, "rev-vdW-DF2": 12.64, "RPBE": 12.7, "ωB97M-V": 13.06}, "agreement": "The 4 methods with dispersion agree on the sign, and span 0.65 eV, or 5% of r²SCAN+rVV10's value. RPBE, without dispersion, has the same sign as r²SCAN+rVV10."}, {"quantity": "energy of the vacancy's healing", "definition": "[the surface without its Sc atom and 3 F] → [the surface without its Sc atom and 3 F, with its other metal atoms free to change sites]", "eV": {"r²SCAN+rVV10": -0.47, "HSE06-D3(BJ)": -0.46, "rev-vdW-DF2": -0.44, "ωB97M-V": -0.5}}, {"quantity": "energy of the whole removal from the bulk crystal", "definition": "[one Sc atom's share of the bulk crystal] + 3 C₂H₆ → Sc(C₂H₅)₃ + 3 HF", "eV": {"r²SCAN+rVV10": 11.75, "HSE06-D3(BJ)": 11.46, "rev-vdW-DF2": 11.13, "RPBE": 10.61, "ωB97M-V": 11.75}, "agreement": "The 4 methods with dispersion agree on the sign, and span 0.62 eV, or 5% of r²SCAN+rVV10's value. RPBE, without dispersion, has the same sign as r²SCAN+rVV10."}, {"quantity": "energy to take up the last ligand from another reagent", "definition": "[the surface with 2 C₂H₅ on its Sc atom and 2 F fewer] + Zn(C₂H₅)₂ → [the surface with 3 C₂H₅ on its Sc atom and 3 F fewer] + ZnF(C₂H₅)", "eV": {"r²SCAN+rVV10": 1.85, "HSE06-D3(BJ)": 1.97, "rev-vdW-DF2": 1.91, "RPBE": 2.48, "ωB97M-V": 1.94}, "agreement": "The 4 methods with dispersion agree on the sign, and span 0.12 eV, or 6% of r²SCAN+rVV10's value. RPBE, without dispersion, has the same sign as r²SCAN+rVV10."}, {"quantity": "energy of the whole removal from this site by that reagent", "definition": "[the starting surface] + 3 Zn(C₂H₅)₂ → [the surface without its Sc atom and 3 F] + Sc(C₂H₅)₃ + 3 ZnF(C₂H₅)", "eV": {"r²SCAN+rVV10": 9.07, "HSE06-D3(BJ)": 9.64, "rev-vdW-DF2": 8.84, "RPBE": 8.85, "ωB97M-V": 9.27}, "agreement": "The 4 methods with dispersion agree on the sign, and span 0.80 eV, or 9% of r²SCAN+rVV10's value. RPBE, without dispersion, has the same sign as r²SCAN+rVV10."}], "notes": ["In the search for the surface with 2 C₂H₅ on its Sc atom and 2 F fewer, the learned potential met a form 3.00 eV below its own lowest, in which a ligand broke up or bonded to another atom than a metal's, and which DFT didn't calculate. That potential is unreliable where electrons pass to such a metal: it put a hydride on ZrF₄ 2.2 eV lower with its H moved to an F, which in r²SCAN+rVV10 is 2.7 eV higher.", "With 2 C₂H₅, a form with a ligand on a neighbouring atom may lie lower.", "In the search for the surface with 3 C₂H₅ on its Sc atom and 3 F fewer, the learned potential met a form 3.16 eV below its own lowest, in which a ligand broke up or bonded to another atom than a metal's, and which DFT didn't calculate. That potential is unreliable where electrons pass to such a metal: it put a hydride on ZrF₄ 2.2 eV lower with its H moved to an F, which in r²SCAN+rVV10 is 2.7 eV higher.", "With 3 C₂H₅, a form with a ligand on a neighbouring atom may lie lower.", "The energies of leaving and removal are to the vacancy at the atom's own site. Adding the energy of healing gives them once its neighbours have moved. The healed form includes a wider rearrangement of the slab."], "states": {"about": "All of these are r²SCAN+rVV10's, unless a key names another method. An atom's number is its place in the cell, and a bonded neighbour is any atom within about 1.3 times the sum of the covalent radii. A slab's gap and edges are those of the whole thin slab at its k-points, surface states and underside included, so they aren't the material's own. Where a molecule has no bound empty level, its LUMO is a state of its box. The dipole is the whole cell's, and is positive where its positive end is on top. Numbers differ from state to state. Positions are those of the reacting atom, its ligands and their bonded neighbours, or of the atoms around a vacancy, with the vacuum along +z.", "each": [{"state": "the starting surface", "formula": "Sc₃₀F₉₀", "bonded_neighbours_Å": {"Sc23": "F70 1.92, F97 1.98, F98 1.99, F99 1.99, F92 1.99"}, "bonds_that_tie_it_to_the_surface_Å": {"Sc23": [1.92, 1.98, 1.99, 1.99, 1.99]}, "bader_charges_e": {"Sc23": 2.27}, "gap_eV": {"r²SCAN+rVV10": 5.96, "HSE06-D3(BJ)": 7.66}, "band_edges_from_the_vacuum_eV": {"r²SCAN+rVV10": {"highest_filled": -10.08, "lowest_empty": -4.12}, "HSE06-D3(BJ)": {"highest_filled": -11.18, "lowest_empty": -3.52}}, "dipole_e_Å": 0.01, "positions_Å": "Sc23 8.91 1.27 15.91; F70 8.82 1.41 13.99; F92 10.78 0.63 16.08; F97 9.55 3.12 16.28; F98 7.06 1.87 16.30; F99 8.31 -0.61 16.11"}, {"state": "the surface with 2 C₂H₅ on its Sc atom and 2 F fewer", "formula": "Sc₃₀C₄H₁₀F₈₈", "other_starts_relaxed_by_dft_lie_higher_by_eV": [0.0, 0.16, 0.16], "bonded_neighbours_Å": {"Sc23": "F91 2.02, F96 2.02, F110 2.03, F97 2.09, C126 2.46, C119 2.51, C120 2.55"}, "bonds_that_tie_it_to_the_surface_Å": {"Sc23": [2.02, 2.02, 2.03, 2.09]}, "ligands'_bonds_to_metal_atoms_Å": ["C₂H₅: C119–Sc23 2.51, C119–Sc24 2.31, C120–Sc23 2.55", "C₂H₅: C126–Sc22 2.48, C126–Sc23 2.46, C127–Sc22 2.65, H131–Sc22 2.15"], "rise_from_its_starting_place_Å": 0.03, "bader_charges_e": {"Sc23": 2.14, "C119": -0.51, "C126": -0.48, "sum over the ligands": -1.06}, "gap_eV": {"r²SCAN+rVV10": 3.08, "HSE06-D3(BJ)": 4.27}, "dipole_e_Å": 1.05}, {"state": "the surface with 3 C₂H₅ on its Sc atom and 3 F fewer", "formula": "Sc₃₀C₆H₁₅F₈₇", "other_starts_relaxed_by_dft_lie_higher_by_eV": [0.0, 0.32, 0.54], "bonded_neighbours_Å": {"Sc23": "F109 2.01, F91 2.01, F96 2.07, C125 2.35, C132 2.44, C118 2.53"}, "bonds_that_tie_it_to_the_surface_Å": {"Sc23": [2.01, 2.01, 2.07]}, "ligands'_bonds_to_metal_atoms_Å": ["C₂H₅: C118–Sc23 2.53, C118–Sc24 2.34, C119–Sc24 2.59", "C₂H₅: C125–Sc23 2.35, C125–Sc26 2.41, C126–Sc26 2.66", "C₂H₅: C132–Sc22 2.48, C132–Sc23 2.44, C133–Sc22 2.66"], "rise_from_its_starting_place_Å": 0.01, "bader_charges_e": {"Sc23": 2.09, "C118": -0.48, "C125": -0.5, "C132": -0.47, "sum over the ligands": -1.62}, "gap_eV": {"r²SCAN+rVV10": 2.99, "HSE06-D3(BJ)": 4.13}, "band_edges_from_the_vacuum_eV": {"r²SCAN+rVV10": {"highest_filled": -5.66, "lowest_empty": -2.67}, "HSE06-D3(BJ)": {"highest_filled": -6.17, "lowest_empty": -2.04}}, "dipole_e_Å": 1.41, "positions_Å": "Sc22 10.38 5.37 16.04; Sc23 8.75 0.83 15.91; Sc24 7.64 -2.37 16.08; Sc26 4.56 2.70 16.06; F91 10.67 0.21 15.83; F96 7.82 -0.73 14.92; F109 8.75 1.52 14.03; C118 8.56 -0.95 17.69; C119 7.83 -1.93 18.62; H120 8.35 0.06 18.09; H121 9.64 -1.11 17.78; H122 7.85 -2.98 18.27; H123 6.78 -1.67 18.76; H124 8.29 -2.01 19.61; C125 6.69 1.73 16.60; C126 6.16 1.83 18.00; H127 6.95 2.66 16.10; H128 6.22 0.99 15.95; H129 6.82 2.40 18.65; H130 5.16 2.33 18.15; H131 6.01 0.85 18.45; C132 9.63 3.04 16.45; C133 9.73 3.54 17.86; H134 8.88 3.50 15.81; H135 10.58 2.86 15.94; H136 8.76 3.56 18.37; H137 10.11 4.60 18.04; H138 10.42 2.95 18.46"}, {"state": "C₂H₆", "formula": "C₂H₆", "bonded_neighbours_Å": {"H1": "C2 1.09"}, "bader_charges_e": {"H1": -0.02, "C2": 0.06}}, {"state": "HF", "formula": "HF", "bonded_neighbours_Å": {"H1": "F2 0.92"}, "bader_charges_e": {"H1": 0.72, "F2": -0.72}}, {"state": "the surface without its Sc atom and 3 F", "formula": "Sc₂₉F₈₇", "other_starts_relaxed_by_dft_lie_higher_by_eV": [0.4, 0.5, 0.62, 0.79], "bonded_neighbours_Å": {"Sc13": "F39 1.91, F69 2.00, F68 2.00, F70 2.00, F61 2.01", "Sc25": "F100 1.99, F109 2.03, F77 2.04, F90 2.04, F99 2.08, F101 2.21", "Sc23": "F97 2.00, F108 2.01, F95 2.02, F71 2.03, F92 2.11, F96 2.16", "Sc24": "F74 1.98, F98 2.00, F94 2.00, F108 2.13, F97 2.13, F99 2.14", "Sc28": "F86 2.00, F105 2.01, F106 2.03, F89 2.04, F109 2.11, F100 2.14", "F95": "Sc23 2.02, Sc22 2.11", "F90": "Sc25 2.04, Sc29 2.09"}, "gap_eV": {"r²SCAN+rVV10": 5.6, "HSE06-D3(BJ)": 7.32}, "dipole_e_Å": 0.18, "positions_Å": "Sc13 8.92 1.25 11.89; Sc23 7.74 -3.77 15.88; Sc24 6.18 -6.68 15.83; Sc25 3.96 2.60 15.89; Sc28 1.01 4.07 15.81; F90 2.55 1.25 15.30; F95 9.05 -5.18 15.27"}, {"state": "Sc(C₂H₅)₃", "formula": "ScC₆H₁₅", "other_starts_relaxed_by_dft_lie_higher_by_eV": [0.04], "bonded_neighbours_Å": {"Sc1": "H6 2.17, H13 2.17, H21 2.17, C2 2.18, C9 2.18, C16 2.18, C3 2.57, C10 2.57, C17 2.57"}, "bader_charges_e": {"Sc1": 1.77, "C2": -0.41, "C9": -0.41, "C16": -0.41}, "homo_lumo_gap_eV": {"r²SCAN+rVV10": 3.66, "HSE06-D3(BJ)": 4.49}, "positions_Å": "Sc1 9.05 9.60 8.76; C2 8.12 10.71 7.14; C3 6.80 10.41 7.83; H4 8.18 10.28 6.14; H5 8.34 11.78 7.10; H6 6.89 9.79 8.77; H7 6.10 9.83 7.23; H8 6.28 11.30 8.19; C9 9.62 10.69 10.56; C10 8.66 9.77 11.30; H11 9.33 11.74 10.63; H12 10.65 10.57 10.90; H13 8.12 9.02 10.64; H14 7.83 10.28 11.79; H15 9.14 9.12 12.03; C16 10.19 7.81 8.25; C17 8.88 7.06 8.39; H18 10.95 7.47 8.96; H19 10.59 7.77 7.24; H20 8.53 6.59 7.47; H21 7.99 7.70 8.69; H22 8.88 6.30 9.18"}, {"state": "ScF₃", "formula": "ScF₃", "bonded_neighbours_Å": {"Sc1": "F3 1.84, F4 1.84, F2 1.84"}, "bader_charges_e": {"Sc1": 2.16, "F4": -0.72}}, {"state": "the surface without its Sc atom and 3 F, with its other metal atoms free to change sites", "formula": "Sc₂₉F₈₇", "other_starts_relaxed_by_dft_lie_higher_by_eV": [0.77, 0.79, 0.99, 1.0, 1.0, 1.1, 1.26], "bonded_neighbours_Å": {"Sc29": "F69 1.92, F96 1.96, F97 2.02, F91 2.02, F95 2.12", "F95": "Sc22 2.11, Sc29 2.12", "F69": "Sc29 1.92, Sc13 2.10", "F97": "Sc29 2.02, Sc23 2.17", "F96": "Sc29 1.96, Sc25 2.12", "F91": "Sc29 2.02, Sc26 2.12", "Sc26": "F81 1.95, F103 2.03, F104 2.04, F98 2.08, F109 2.09, F91 2.12", "Sc21": "F63 1.96, F105 2.04, F93 2.07, F107 2.10, F108 2.10, F92 2.10"}, "gap_eV": {"r²SCAN+rVV10": 5.53, "HSE06-D3(BJ)": 7.13}, "dipole_e_Å": 1.14}, {"state": "Zn(C₂H₅)₂", "formula": "ZnC₄H₁₀", "bonded_neighbours_Å": {"Zn1": "C2 1.93, C9 1.93"}, "bader_charges_e": {"Zn1": 0.78, "C9": -0.31}}, {"state": "ZnF(C₂H₅)", "formula": "ZnC₂H₅F", "bonded_neighbours_Å": {"Zn1": "F2 1.74, C3 1.90"}, "bader_charges_e": {"Zn1": 0.99, "F2": -0.72, "C3": -0.27}}]}, "notes_on_the_results": {"doubts": ["In the surface without its Sc atom and 3 F, 3 atoms that lay over 6 Å from the site have moved by over 0.9 Å, so its energy includes a wider rearrangement, and may depend on the cell.", "Against the bulk crystal the vacancy costs 1.28 eV in r²SCAN+rVV10 but 1.83 in HSE06-D3(BJ), so its form may be peculiar to the former."]}, "run_times": ["r²SCAN+rVV10 relaxation in our DFT code, with the learned potential PET-MAD choosing the steps, 23 runs (116 to 138 atoms): 44 to 379 s each on 16 vCPUs (AMD EPYC, AMD EPYC 9755, Intel Xeon).", "r²SCAN+rVV10 single point in our DFT code, with a search for lower electronic states, 23 runs (116 to 138 atoms): 87 to 441 s each on 16 vCPUs (AMD EPYC, AMD EPYC 9755, Intel Xeon, Intel Xeon Platinum 8488C).", "search for low forms with the learned potential PET-MAD and D3(BJ), 7 runs (116 to 138 atoms): 1,313 to 6,120 s each on 16 vCPUs (AMD EPYC, Intel Xeon).", "search for low forms with the learned potential PET-MAD and D3(BJ), 3 runs (116 to 120 atoms): 1,536 to 3,007 s each on 32 vCPUs (AMD EPYC).", "rev-vdW-DF2 single point in our DFT code, with a search for lower electronic states, 5 runs (116 to 138 atoms): 55 to 125 s each on 16 vCPUs (AMD EPYC, AMD EPYC 9755).", "RPBE single point in our DFT code, with a search for lower electronic states, 5 runs (116 to 138 atoms): 38 to 162 s each on 16 vCPUs (AMD EPYC, AMD EPYC 9755, Intel Xeon).", "HSE06-D3(BJ) single point in our DFT code, with a search for lower electronic states, 5 runs (116 to 138 atoms): 18 to 24 s each on one H100.", "ωB97M-V single point in our DFT code, with a search for lower electronic states (120 atoms): 54 s on one H200.", "ωB97M-V single point in our DFT code, with a search for lower electronic states, 4 runs (116 to 138 atoms): 52 to 70 s each on one H100.", "search for a molecule's low forms with the learned potential OrbMol-v2, 6 runs (2 to 22 atoms): 11 to 141 s each on 8 vCPUs (AMD EPYC, Intel Xeon).", "r²SCAN+rVV10 relaxation of a molecule in our DFT code, with the learned potential OrbMol-v2 choosing the steps, 7 runs (2 to 22 atoms): 12 to 93 s each on 16 vCPUs (AMD EPYC, Intel Xeon).", "r²SCAN+rVV10 single point of a molecule in our DFT code, with a search for lower electronic states, 6 runs (2 to 22 atoms): 32 to 107 s each on 8 vCPUs (AMD EPYC, AMD EPYC 9755).", "rev-vdW-DF2 single point of a molecule in our DFT code, with a search for lower electronic states, 6 runs (2 to 22 atoms): 18 to 58 s each on 8 vCPUs (AMD EPYC, Intel Xeon).", "RPBE single point of a molecule in our DFT code, with a search for lower electronic states, 6 runs (2 to 22 atoms): 9 to 31 s each on 8 vCPUs (AMD EPYC, Intel Xeon).", "HSE06-D3(BJ) single point of a molecule in our DFT code, with a search for lower electronic states, 3 runs (2 to 8 atoms): 19 to 24 s each on 8 vCPUs (AMD EPYC).", "ωB97M-V single point of a molecule in our DFT code, with a search for lower electronic states, 3 runs (2 to 8 atoms): 60 to 66 s each on 8 vCPUs (AMD EPYC).", "r²SCAN+rVV10 single point of a molecule in our DFT code, with a search for lower electronic states (22 atoms): 44 s on 16 vCPUs (AMD EPYC).", "HSE06-D3(BJ) single point of a molecule in our DFT code, with a search for lower electronic states (22 atoms): 10 s on one H100.", "ωB97M-V single point of a molecule in our DFT code, with a search for lower electronic states (22 atoms): 19 s on one H100.", "HSE06-D3(BJ) single point of a molecule in our DFT code, with a search for lower electronic states, 2 runs (9 to 15 atoms): 10 to 13 s each on one H200.", "ωB97M-V single point of a molecule in our DFT code, with a search for lower electronic states, 2 runs (9 to 15 atoms): 15 to 20 s each on one H200.", "r²SCAN+rVV10 single point of the bulk crystal in our DFT code, with a search for lower electronic states (4 atoms): 5 s on 16 vCPUs (AMD EPYC).", "rev-vdW-DF2 single point of the bulk crystal in our DFT code, with a search for lower electronic states (4 atoms): 4 s on 16 vCPUs (AMD EPYC).", "RPBE single point of the bulk crystal in our DFT code, with a search for lower electronic states (4 atoms): 5 s on 16 vCPUs (AMD EPYC).", "HSE06-D3(BJ) single point of the bulk crystal in our DFT code, with a search for lower electronic states (4 atoms): 13 s on one H200.", "ωB97M-V single point of the bulk crystal in our DFT code, with a search for lower electronic states (4 atoms): 16 s on one H200."]}